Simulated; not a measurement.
{"formula": "Ho3Co2Ge3", "space_group": "Cmcm", "property": "magnetic moments under pressure", "method": {"name": "r²SCAN, from cells of slightly less and more volume with the shape and atoms relaxed, at 0 K", "program": "our DFT code", "known_error": "In our tests of r²SCAN on three strongly magnetic metals, the net moment's fall with pressure was within 12% of the measured one in two of them, but three times too small in YFe₂, and in 29 crystals whose d ln m/d ln V was 1 or more, another meta-GGA found no magnetic order in half, and typically differed by a factor of two in the rest; none of those tests used our PAW files with 4f in the core."}, "notes": ["The remaining notes are on the crystal's structure and ground state.", "Ho is calculated as trivalent, with its 4f electrons held in the core, so their moment and levels are left out. Its PAW file is pslibrary's, regenerated with an added f projector that was set by agreement with VASP.", "r²SCAN can give a metal moments that are too large, or that the real one lacks, and can choose the wrong order."], "values": {"log_moment_slope_with_log_volume": 1.53, "hydrostatic_bulk_modulus_GPa": 102}, "structure": {"cell": {"a": 4.17, "b": 10.366, "c": 13.812}, "sites": [["Ho", "4c", 0, 0.1371, 0.25], ["Ho", "8f", 0, 0.4156, 0.1097], ["Co", "8f", 0, 0.2904, 0.5871], ["Ge", "4c", 0, 0.8343, 0.25], ["Ge", "8f", 0, 0.1207, 0.0412]], "relaxed_in": "r²SCAN", "starting_structure": "a calculated one from the Open Quantum Materials Database"}, "ground_state": {"method": "r²SCAN", "program": "our DFT code", "energy_above_hull_meV_per_atom": 0, "magnetic_order_without_4f_moments": "antiferromagnetic"}, "notes_on_the_results": {"notes": ["With 2% less and more volume (steps of 0.02 in ln V), and the shape and atoms relaxed, in the same magnetic order, the pressure changes by +2.14 and −1.96 GPa, which is a bulk modulus of 102 GPa. Each 1% of volume changes a by 0.27%, b by 0.39% and c by 0.34%.", "The integral of the spin density's size, which is 0.43 μB per atom, changes by −3.09% when squeezed and by +3.01% when stretched, so d ln m/d ln V is 1.53."]}, "run_times": {"this_property": ["Our DFT code, r²SCAN relaxation in a fixed cell, 6 runs (32 atoms, 144 k-points, spin-polarised): from 1.7 min (2 steps) to 3.6 min (4 steps) on 16 vCPUs (AMD EPYC), summing to 16 min."]}}